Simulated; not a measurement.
{"formula": "LaTl5Po4", "space_group": "C2/m", "property": "relaxed structure and formation energy", "method": {"name": "r²SCAN+rVV10", "program": "our DFT code", "known_error": "On compounds with a large volume per atom in our tests, it missed measured formation enthalpies by 0.06 eV per atom and volumes by 1.7% on average."}, "notes": ["A learned potential took the relaxation's first steps, and DFT finished it. No distortion of lower symmetry was looked for, except any that an order of spins or orbitals brings, so the crystal may be unstable against one.", "The values with spin–orbit coupling rest on a further run, with no atom moved. All the others leave it out. In our tests on six compounds, our DFT code and VASP differed by 0.01 eV per atom on average in the coupling's effect on the formation energy.", "The hull is built from a list of measured and predicted phases of these elements, in the same method. Most of those were relaxed by a learned potential and then loosely by DFT, which in a few left the potential's cell as it was.", "Without spin–orbit coupling, which lowers free atoms of Tl, Pb, Bi and Po, the cohesive energy is too high.", "The density takes Po's mass number as 209.", "A label such as Tl1 counts that element's sites, in the structure's order.", "Our list of phases has no other structure of this formula, so none was compared.", "Nearly all the compounds of Po from which the hull is built are copies of like elements' compounds, so a missing competing phase is likelier than usual.", "Polonium has no stable isotope, so this crystal is radioactive.", "Its two gaps alone don't show whether spin–orbit coupling has inverted the bands.", "Without spin–orbit coupling, the gap in r²SCAN+rVV10 of a compound of Pb, Bi or Po can be far wider than the real one, as it is in PbTe and Bi₂Te₃.", "With spin–orbit coupling a gap in r²SCAN+rVV10 is usually too narrow, unless the bands are inverted, so it needn't be nearer the real one than the gap without."], "values": {"formation_energy_eV_per_atom": -0.537, "energy_above_hull_meV_per_atom": 65, "cohesive_energy_eV_per_atom": 3.11, "band_gap_eV": 0.8, "gap_is_direct": false, "least_direct_gap_eV": 1.06, "density_g_per_cm3": 8.56, "volume_Å3_per_atom": 38.72, "magnetic_order": "none", "formation_energy_with_spin_orbit_eV_per_atom": -0.448, "band_gap_with_spin_orbit_eV": 0.33, "least_direct_gap_with_spin_orbit_eV": 0.66, "dimensions_of_bonding": 3, "is_polar": false, "nearest_neighbours_Å": {"Tl–Po": 3.2, "La–Po": 3.29}, "neighbours": {"La": "6 Po (4 at 3.29 and 2 at 3.32 Å) [octahedron]", "Tl1": "6 Po (4 at 3.48 and 2 at 3.56 Å)", "Tl2": "3 Po (1 at 3.20 and 2 at 3.34 Å) and 2 Tl at 3.63 Å", "Tl3": "4 Po (2 at 3.32, 1 at 3.38 and 1 at 3.57 Å) and 2 Tl at 3.63 Å", "Po1": "6 Tl at 3.32 to 3.57 Å and 1 La at 3.32 Å", "Po2": "4 Tl (1 at 3.20, 1 at 3.38 and 2 at 3.48 Å) and 2 La at 3.29 Å"}, "lowest_mixture_of_other_formulas": [{"formula": "LaTl9Po6", "space_group": "I4/m", "share_of_atoms": 0.873, "formation_energy_eV_per_atom": -0.48, "structure_is_by_analogy": true}, {"formula": "La5TlPo8", "space_group": "I-4", "share_of_atoms": 0.127, "formation_energy_eV_per_atom": -1.437, "structure_is_by_analogy": true}], "energy_above_that_mixture_meV_per_atom": 65}, "structure": {"cell": {"a": 20.908, "b": 4.698, "c": 8.19, "beta": 105.7}, "sites": [["La", "2a", 0, 0, 0], ["Tl", "2c", 0, 0, 0.5], ["Tl", "4i", 0.3003, 0, 0.8831], ["Tl", "4i", 0.3132, 0, 0.3875], ["Po", "4i", 0.1371, 0, 0.3199], ["Po", "4i", 0.4343, 0, 0.1854]], "relaxed_in": "r²SCAN+rVV10", "before_relaxation": {"source": "a guess, made by putting other elements into another crystal's structure, with its cell estimated from like compounds, by learned potentials and a fit to DFT's volumes", "space_group": "C2/m", "cell": {"a": 21.264, "b": 4.782, "c": 8.417, "beta": 106.08}, "sites": [["La", "2a", 0, 0, 0], ["Tl", "2c", 0, 0, 0.5], ["Tl", "4i", 0.3053, 0, 0.8871], ["Tl", "4i", 0.3174, 0, 0.392], ["Po", "4i", 0.1372, 0, 0.3158], ["Po", "4i", 0.439, 0, 0.1836]]}}, "notes_on_the_results": {"notes": ["The formation energy is relative to double hcp La, hcp Tl and simple cubic Po.", "The relaxed crystal is itself among the listed phases, one built by analogy with a form of Tl₅LaTe₄.", "No moments survive from a start with parallel spins.", "The band gap is indirect, from the zone-boundary point k = (1, 0, −0.5) to a point near k = (0.07, 0.44, 0.49). The least direct gap lies at the zone-boundary point k = (1, 0, 0). Here k is in the reciprocal axes of the conventional cell."]}, "run_times": {"relaxation_and_ground_state": ["The learned potential PET-MAD, first guess at the structure, which DFT may not use (10 atoms): 11 s on 4 vCPUs (AMD EPYC).", "Our DFT code, r²SCAN+rVV10 single point, 2 runs (10 atoms): 48 s (25 k-points) and 80 s (24 k-points, spin-polarised) on 4 vCPUs (Intel Xeon).", "Our DFT code, r²SCAN+rVV10 relaxation, 2 runs (10 atoms): 57 s (120 k-points, 3 steps) and 3.3 min (24 k-points, 21 steps) on 16 vCPUs (Intel Xeon).", "Our DFT code, r²SCAN+rVV10 single point with band energies, 2 runs (10 atoms, 30 k-points): 10 s (bands at 63 k-points) and 28 s (bands at 75 k-points) on 16 vCPUs.", "Our DFT code, r²SCAN+rVV10 single point with band energies, 3 runs (10 atoms, 30 k-points): from 55 s (bands at 26 k-points) to 65 s (bands at 15 k-points) on 4 vCPUs (Intel Xeon), summing to 3.0 min.", "Our DFT code, r²SCAN+rVV10+SOC single point with band energies, 2 runs (10 atoms, 25 k-points): 92 s (bands at 11 k-points) and 7.5 min (with a search for the band edges over many further k-points) on 16 vCPUs.", "Together these used 4.1 vCPU-hours."]}}